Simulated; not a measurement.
{"material": "amorphous SiO₂/largely crystalline HfO₂ with an oxide layer of 75% Te and 25% La", "family": "dipole layers between amorphous silica and largely crystalline hafnia", "design": {"dopant": "Te", "codopant": "La", "share": 25}, "added_cations_1e14_per_cm2": {"La": 1.81, "Te": 5.44}, "method": "Learned potentials made this structure. NEP89 quenched the two films, and PET-MAD relaxed them, and then, with every mass set to 25 u, melted the middle of the stack at 5000 K, held it at 3200 K for 4.5 ps, cooled it to 1400 K in 9 ps and then to 100 K, and relaxed it. r²SCAN at 500 eV (PAW, Γ point, dipole correction) then relaxed it for up to 12 steps, towards 0.12 eV/Å. Atoms tagged 0 stayed where the potentials put them, and those tagged 2 moved as one body. The undoped stacks' and crystalline oxides' values were calculated beforehand in the DFT code, with the same PAW files. A threshold shift is the vacuum step of a blank, which is the same stack with a layer of HfO₂, less this stack's.", "check_against_measurements": "This method missed its check: for six elements, differences between mean shifts were 0.32 V off, where 0.25 was allowed and predicting no change gives 0.44. That supports a large change's direction, and not its size. The other quantities are unchecked. No measured shift was compared for Te.", "limits": "There is no silicon channel, gate metal or fixed charge, and the layer was put at the interface by hand. The potentials have no explicit long-range electrostatics. PET-MAD's energies favour large dipoles more than r²SCAN's do, so it probably exaggerates differences between layers. The slab's free faces can set its gap. The melt's height is fixed by an assumed volume for each oxide, which the added thickness mostly repeats.", "note": "This is one small glass. Its step scatters from glass to glass by 0.6 to 1.2 V, depending on the layer, so only the mean of many is a prediction. A state's shares are as the DFT code divides it among the atoms, and another division would give other shares.", "zero_of_the_shifts": "The blank only adds HfO₂ to HfO₂, which should shift nothing, yet its vacuum step lies 0.26 ± 0.05 V from that of the stack with no layer, for an unknown cause. So the zero of these shifts is unsure by about that much, and those from the blank were mostly more negative than the measured ones.", "threshold_shift_of_all_cells_V": {"mean": -0.716, "standard_error": 0.081, "cells": 128, "mean_from_the_stack_with_no_layer": -0.451}, "r2SCAN": {"vacuum_step_hafnia_less_silica_eV": 0.335, "slab_gap_eV": 2.806, "highest_filled_state_shares": {"O": 0.73, "Si": 0.0, "Hf": 0.01, "La": 0.01, "Te": 0.25}, "lowest_empty_state_shares": {"O": 0.46, "Si": 0.04, "Hf": 0.02, "La": 0.0, "Te": 0.48}, "threshold_shift_V": -1.828, "largest_force_left_eV_per_angstrom": 0.12, "dopants": {"La": {"effective_coordination_number": 6.48, "oxygen_bond_angstrom": 2.459, "share_of_its_oxygens_on_Si": 0.0, "share_of_its_oxygens_on_Hf": 0.67}, "Te": {"effective_coordination_number": 3.11, "oxygen_bond_angstrom": 1.912, "share_of_its_oxygens_on_Si": 0.2, "share_of_its_oxygens_on_Hf": 0.55}}, "Si_O_Si_bridges": 46, "oxygens_on_one_Si": 4, "O_O_bonds": 0}, "HSE06_on_that_structure": {"vacuum_step_hafnia_less_silica_eV": 0.327, "slab_gap_eV": 3.594}, "structure_from_the_learned_potentials": {"cell_angstrom": [10.5, 10.5, 30.0], "elements": "O Si Si O O Si Si O O Si O O Si O O O O O Si O O O O O O O O O Si O O Si O O O Si Si O O O Si O O O Si O O Si O O Si Si Si O Si O O O O Si O O Si Si Si O Si Si O O O O Hf Hf O Hf Hf O O O Hf Hf O O O O O O O O O O Hf O O O Hf Hf Hf O O O O O O Hf O Hf O O O O O O O O O Hf Hf Hf O O O Hf O O O Hf O O Hf Hf Hf O O Hf O O Hf O O Hf O Hf O O La La Te Te Te O Te O O O O O O O O Te O O Te O O", "tags": "10001011111010010011000010101010111011110000100001011100011010100010011012111211221212221212222112122111222112121122222121111112121121222211112211111111111111111111111", "positions_angstrom": [[10.308, 0.419, 9.508], [2.773, 7.508, 6.143], [5.548, 6.995, 6.947], [3.584, 1.217, 7.888], [2.457, 1.229, 10.108], [3.217, 6.475, 8.653], [0.082, 4.278, 10.298], [3.729, 0.129, 12.469], [4.415, 10.054, 10.009], [4.77, 9.726, 11.569], [8.189, 2.527, 9.27], [2.497, 7.604, 7.742], [0.866, 1.392, 10.226], [8.548, 8.969, 5.985], [0.393, 4.509, 6.722], [0.469, 9.376, 13.258], [6.854, 7.806, 7.459], [10.115, 5.268, 9.085], [3.898, 0.988, 9.428], [4.562, 8.146, 11.834], [9.142, 8.653, 8.555], [6.147, 5.694, 6.186], [2.276, 0.732, 5.756], [8.913, 0.657, 7.522], [0.503, 2.849, 9.687], [10.33, 0.14, 5.378], [0.596, 0.902, 11.774], [8.212, 4.478, 7.429], [10.486, 9.85, 11.797], [4.796, 1.503, 5.606], [9.226, 4.031, 11.193], [2.027, 4.667, 6.675], [2.932, 6.885, 10.194], [8.868, 9.907, 11.87], [5.069, 2.015, 9.874], [0.05, 9.358, 8.976], [5.313, 3.604, 9.621], [5.28, 8.974, 16.08], [6.262, 10.134, 12.014], [2.196, 7.646, 12.726], [6.69, 4.342, 6.886], [7.545, 0.778, 5.262], [4.416, 7.71, 5.991], [2.776, 3.269, 6.266], [7.595, 0.252, 11.351], [5.593, 3.934, 8.028], [2.401, 5.958, 5.708], [9.656, 5.201, 7.537], [9.346, 6.672, 6.926], [7.755, 1.839, 11.732], [8.824, 0.057, 5.99], [2.986, 4.31, 11.544], [1.511, 8.368, 13.998], [0.496, 8.863, 10.518], [1.202, 10.078, 6.083], [2.55, 5.073, 8.164], [4.798, 6.534, 8.307], [6.246, 2.934, 17.229], [3.926, 4.222, 10.21], [6.364, 1.635, 6.019], [6.569, 4.017, 10.587], [6.475, 1.238, 7.601], [7.935, 3.138, 10.757], [3.366, 1.736, 6.372], [7.773, 1.135, 8.584], [0.888, 9.844, 7.674], [3.335, 7.084, 11.757], [8.456, 7.984, 7.251], [6.737, 3.186, 5.774], [3.612, 5.584, 12.343], [7.439, 0.08, 9.752], [1.851, 8.677, 5.49], [4.541, 3.203, 20.619], [4.545, 2.16, 24.312], [9.828, 2.067, 20.654], [8.085, 3.046, 20.602], [1.017, 8.505, 20.599], [2.794, 1.012, 24.736], [7.693, 2.852, 15.028], [9.773, 9.736, 20.947], [2.792, 10.077, 23.209], [6.297, 10.076, 23.207], [4.353, 1.687, 14.77], [4.544, 3.413, 22.731], [4.555, 1.812, 18.871], [6.296, 8.703, 24.677], [9.795, 8.702, 24.689], [8.055, 8.665, 22.726], [4.458, 4.285, 15.759], [2.792, 6.264, 24.738], [6.287, 9.819, 21.097], [4.544, 0.688, 22.922], [9.792, 4.822, 23.213], [8.044, 5.941, 22.918], [6.295, 1.011, 24.736], [7.62, 9.566, 18.924], [8.058, 8.414, 20.606], [4.544, 7.41, 24.309], [4.362, 2.412, 16.79], [1.036, 8.664, 22.726], [8.047, 3.415, 22.729], [0.985, 7.083, 19.034], [8.076, 4.394, 18.985], [6.22, 2.013, 20.927], [1.043, 0.692, 22.92], [2.791, 4.824, 23.216], [4.543, 5.938, 22.923], [1.062, 3.093, 20.57], [6.294, 4.569, 20.995], [6.296, 3.452, 24.684], [4.566, 9.732, 19.059], [8.046, 0.691, 22.917], [2.812, 9.82, 21.082], [2.606, 5.949, 17.193], [1.043, 3.413, 22.733], [2.79, 8.704, 24.677], [6.294, 6.263, 24.736], [8.046, 2.158, 24.311], [6.294, 4.825, 23.213], [6.22, 5.816, 19.349], [4.545, 8.663, 22.726], [2.853, 4.569, 21.063], [4.486, 4.503, 19.053], [6.253, 0.573, 19.493], [6.276, 7.278, 20.839], [8.005, 6.979, 19.058], [9.687, 4.557, 21.06], [8.046, 7.41, 24.309], [2.775, 7.284, 20.776], [9.79, 3.45, 24.687], [9.8, 5.798, 19.418], [2.825, 0.577, 19.406], [1.041, 7.411, 24.31], [2.887, 2.015, 20.892], [9.791, 6.259, 24.738], [9.794, 10.072, 23.211], [9.794, 1.007, 24.738], [1.042, 5.939, 22.922], [4.534, 8.37, 20.602], [4.574, 7.01, 18.997], [9.795, 7.248, 20.828], [2.802, 5.786, 19.368], [2.794, 3.453, 24.688], [1.043, 2.158, 24.315], [6.683, 5.682, 17.116], [2.422, 3.099, 16.73], [9.85, 0.57, 18.583], [7.475, 8.281, 16.953], [2.939, 1.385, 13.632], [8.66, 1.216, 15.082], [3.582, 9.128, 16.731], [3.335, 0.491, 17.024], [2.645, 4.726, 15.781], [1.313, 1.816, 18.974], [0.688, 7.331, 14.912], [2.6, 9.249, 14.888], [1.376, 9.67, 18.964], [9.865, 1.67, 16.434], [7.838, 1.7, 19.04], [1.41, 4.661, 11.185], [3.109, 2.972, 12.485], [7.7, 4.057, 16.879], [1.028, 4.591, 19.213], [9.737, 8.915, 17.07], [0.614, 7.605, 16.98], [7.599, 0.014, 16.06], [9.896, 6.178, 17.187]]}, "structure_after_r2SCAN": {"cell_angstrom": [10.5, 10.5, 30.0], "elements": "O Si Si O O Si Si O O Si O O Si O O O O O Si O O O O O O O O O Si O O Si O O O Si Si O O O Si O O O Si O O Si O O Si Si Si O Si O O O O Si O O Si Si Si O Si Si O O O O Hf Hf O Hf Hf O O O Hf Hf O O O O O O O O O O Hf O O O Hf Hf Hf O O O O O O Hf O Hf O O O O O O O O O Hf Hf Hf O O O Hf O O O Hf O O Hf Hf Hf O O Hf O O Hf O O Hf O Hf O O La La Te Te Te O Te O O O O O O O O Te O O Te O O", "tags": "10001011111010010011000010101010111011110000100001011100011010100010011012111211221212221212222112122111222112121122222121111112121121222211112211111111111111111111111", "positions_angstrom": [[10.289, 0.425, 9.476], [2.773, 7.508, 6.143], [5.548, 6.995, 6.947], [3.584, 1.217, 7.888], [2.425, 1.207, 10.077], [3.217, 6.475, 8.653], [0.075, 4.276, 10.3], [3.692, 0.137, 12.408], [4.397, 10.035, 9.985], [4.731, 9.709, 11.559], [8.19, 2.527, 9.259], [2.497, 7.604, 7.742], [0.844, 1.397, 10.204], [8.548, 8.969, 5.985], [0.393, 4.509, 6.722], [0.404, 9.384, 13.198], [6.854, 7.806, 7.459], [10.115, 5.268, 9.085], [3.882, 0.975, 9.435], [4.554, 8.124, 11.82], [9.142, 8.653, 8.555], [6.147, 5.694, 6.186], [2.276, 0.732, 5.756], [8.913, 0.657, 7.522], [0.496, 2.858, 9.66], [10.33, 0.14, 5.378], [0.534, 0.926, 11.74], [8.212, 4.478, 7.429], [10.438, 9.866, 11.759], [4.796, 1.503, 5.606], [9.216, 4.018, 11.184], [2.027, 4.667, 6.675], [2.93, 6.878, 10.176], [8.824, 9.883, 11.802], [5.05, 2.01, 9.872], [0.05, 9.358, 8.976], [5.296, 3.598, 9.625], [5.103, 9.03, 16.002], [6.227, 10.118, 11.991], [2.135, 7.653, 12.62], [6.69, 4.342, 6.886], [7.545, 0.778, 5.262], [4.416, 7.71, 5.991], [2.776, 3.269, 6.266], [7.55, 0.238, 11.328], [5.593, 3.934, 8.028], [2.401, 5.958, 5.708], [9.656, 5.201, 7.537], [9.346, 6.672, 6.926], [7.723, 1.823, 11.694], [8.824, 0.057, 5.99], [2.965, 4.292, 11.546], [1.461, 8.375, 13.899], [0.495, 8.876, 10.495], [1.202, 10.078, 6.083], [2.55, 5.073, 8.164], [4.798, 6.534, 8.307], [6.02, 3.08, 17.016], [3.915, 4.223, 10.205], [6.364, 1.635, 6.019], [6.565, 4.016, 10.566], [6.475, 1.238, 7.601], [7.922, 3.133, 10.75], [3.366, 1.736, 6.372], [7.773, 1.135, 8.584], [0.888, 9.844, 7.674], [3.319, 7.072, 11.742], [8.456, 7.984, 7.251], [6.737, 3.186, 5.774], [3.592, 5.575, 12.33], [7.408, 0.075, 9.725], [1.851, 8.677, 5.49], [4.237, 3.286, 20.355], [4.227, 2.251, 24.032], [9.522, 2.161, 20.392], [7.778, 3.144, 20.332], [0.704, 8.6, 20.337], [2.476, 1.103, 24.456], [7.321, 2.981, 14.72], [9.456, 9.822, 20.664], [2.474, 10.169, 22.928], [5.979, 10.167, 22.926], [4.314, 1.703, 14.658], [4.226, 3.504, 22.45], [4.276, 1.893, 18.632], [5.979, 8.794, 24.396], [9.477, 8.794, 24.408], [7.737, 8.756, 22.445], [4.192, 4.399, 15.543], [2.474, 6.356, 24.457], [5.955, 9.9, 20.808], [4.227, 0.78, 22.641], [9.474, 4.914, 22.932], [7.726, 6.032, 22.637], [5.977, 1.102, 24.455], [7.333, 9.649, 18.657], [7.746, 8.498, 20.343], [4.226, 7.502, 24.028], [4.145, 2.545, 16.598], [0.718, 8.756, 22.445], [7.729, 3.506, 22.448], [0.689, 7.173, 18.79], [7.82, 4.47, 18.65], [5.909, 2.093, 20.678], [0.725, 0.783, 22.639], [2.473, 4.915, 22.935], [4.225, 6.029, 22.642], [0.744, 3.191, 20.298], [5.996, 4.654, 20.683], [5.978, 3.544, 24.403], [4.254, 9.787, 18.731], [7.728, 0.783, 22.636], [2.522, 9.917, 20.791], [2.271, 5.974, 16.937], [0.725, 3.505, 22.452], [2.472, 8.795, 24.396], [5.976, 6.354, 24.455], [7.728, 2.25, 24.03], [5.976, 4.916, 22.932], [5.885, 5.92, 19.064], [4.227, 8.754, 22.445], [2.538, 4.654, 20.781], [4.159, 4.57, 18.76], [5.965, 0.669, 19.232], [5.946, 7.36, 20.56], [7.683, 7.061, 18.806], [9.357, 4.654, 20.768], [7.728, 7.502, 24.028], [2.466, 7.367, 20.525], [9.472, 3.542, 24.406], [9.496, 5.903, 19.136], [2.491, 0.697, 19.129], [0.723, 7.503, 24.029], [2.574, 2.106, 20.618], [9.473, 6.35, 24.457], [9.476, 10.164, 22.93], [9.476, 1.099, 24.457], [0.724, 6.03, 22.641], [4.21, 8.448, 20.347], [4.24, 7.098, 18.724], [9.483, 7.336, 20.557], [2.48, 5.868, 19.109], [2.476, 3.545, 24.408], [0.725, 2.249, 24.034], [6.375, 5.822, 16.86], [2.163, 3.123, 16.372], [9.533, 0.676, 18.327], [7.283, 8.354, 16.686], [2.87, 1.336, 13.61], [8.329, 1.4, 14.893], [3.436, 9.199, 16.709], [3.077, 0.575, 16.802], [2.374, 4.793, 15.506], [1.002, 1.928, 18.694], [0.612, 7.298, 14.74], [2.518, 9.275, 14.753], [1.064, 9.766, 18.703], [9.404, 1.976, 16.3], [7.526, 1.79, 18.806], [1.395, 4.676, 11.171], [3.027, 2.938, 12.441], [7.424, 4.236, 16.604], [0.71, 4.681, 18.935], [9.52, 9.099, 16.665], [0.375, 7.763, 16.744], [7.289, 0.19, 15.858], [9.58, 6.402, 16.932]]}, "run_times": ["melt and quench of 2 cells with the learned potential PET-MAD, 64 runs (167 atoms): 2,096 to 5,328 s each on 4 vCPUs (AMD EPYC, Intel Xeon).", "r²SCAN relaxation, 128 runs (167 atoms): 142 to 1,165 s each on 16 vCPUs (AMD EPYC, Intel Xeon).", "HSE06 single point, 4 runs (167 atoms): 651 to 1,505 s each on 16 vCPUs (AMD EPYC, Intel Xeon)."]}